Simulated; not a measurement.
{"formula": "Rh3P2", "space_group": "P-4m2", "property": "orbital make-up of the electronic states", "method": {"name": "r²SCAN, with Löwdin's projections of the states", "program": "our DFT code", "known_error": "In our tests on 61 crystals, our DFT code and VASP agreed within 0.05 eV on a centre and 1 point on a share nine times in ten, but another choice of orbitals often changes a share by 10 to 60% of itself, and typically moves a centre by 0.1 eV, or by 0.3 for an early metal's d and 0.7 for a metal's p."}, "notes": ["Our DFT code projects the states on free atoms' orbitals, made orthogonal by Löwdin's method, and our own script averages over energy, so counts and shares are approximate.", "A shell's centre is the mean energy of the middle 80% of its filled states, over all its element's atoms, and its marks are the means around their 10% and 90% points. Its count includes its share of the bonds, so a formally empty shell has one too.", "Energies are from the Fermi level, and states are counted down to −12 eV, or −17 for P 3p. A shell may have gaps between its marks, so its centre is a mean and needn't be a level. Weight in a distant band can pull a mark far out, and the centre too.", "Densities of states are of both spins, and are converged to about 5%, except beside narrow peaks and in dips. Those at the Fermi level are averaged over about 0.1 eV, so beside a steep edge they take in its tail.", "The rest of the states lies in shells that aren't named, such as most elements' outer s, or in no orbital, as between the atoms. Most metals' empty p shells aren't projected on, so their neighbours' counts and shares take in part of that weight."], "structure": {"cell": {"a": 3.344, "c": 6.207}, "sites": [["Rh", "1a", 0, 0, 0], ["Rh", "2g", 0, 0.5, 0.3683], ["P", "2g", 0, 0.5, 0.7442]], "relaxed_in": "r²SCAN", "starting_structure": "a calculated one from the Materials Project"}, "values": {"filled_shells": {"Rh 4d": {"electrons_per_atom": 8.3, "centre_eV": -2.78, "lower_mark_eV": -5.8, "upper_mark_eV": -0.7}, "P 3p": {"electrons_per_atom": 3.4, "centre_eV": -4.97, "lower_mark_eV": -6.8, "upper_mark_eV": -1.3}}, "states_at_the_fermi_level_per_eV_per_atom": 0.44, "mean_states_per_eV_per_atom_in_ranges_from_the_fermi_level": {"−1.5 to 0 eV": 1.14, "−0.3 to 0 eV": 0.54, "0 to 0.3 eV": 0.41, "0 to 1.5 eV": 0.18}, "shares_at_the_fermi_level_percent": {"Rh 4d": 68, "P 3p": 20, "the rest": 12}, "states_at_the_fermi_level_per_eV_per_atom_of_its_element": {"Rh 4d": 0.5, "P 3p": 0.23}}, "ground_state": {"method": "r²SCAN", "program": "our DFT code", "energy_above_hull_meV_per_atom": 67, "magnetic_order": "none"}, "notes_on_the_results": {"notes": ["Within 1.5 eV of the Fermi level the density of states, per eV and atom and averaged over about 0.1 eV, is highest (1.66) at −0.95 eV. It stays above half of that from −2.63 to −0.28 eV. Within 1.5 eV of the Fermi level it is lowest (0.066) at +0.95 eV."]}, "run_times": {"this_property": ["Our DFT code, r²SCAN single point with density of states (5 atoms, 726 k-points, 4,400-point k-mesh for the density of states): 26 s on 4 vCPUs (AMD EPYC)."]}}